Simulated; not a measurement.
{"formula": "Rb2NaCrI6", "space_group": "C2/m", "property": "band gap", "method": {"name": "HSE06, without phonons or spin–orbit coupling, but for the values that name the coupling", "program": "dft", "known_error": "In our tests on 44 magnetic insulators of 3d metals, HSE06 missed the measured gap, mostly an edge of absorption, by 0.7 eV on average, and was usually too wide."}, "notes": ["Those differ slightly, which adds to the error of any difference between the runs, and can by itself fail a check.", "Whether the gap is direct is judged in the zone of the magnetic cell, which is twice as large as the crystal's primitive cell and folds its bands.", "That is with the moments along c, and is only an estimate, since a magnet's band edges may be other states in the two methods.", "The remaining notes are on the crystal's structure and ground state.", "r²SCAN+U+rVV10 can choose the wrong magnetic order, or give one to a crystal that really has none."], "caution": "The crystal's structure or ground state is in some doubt; see the notes after the results.", "structure": {"cell": {"a": 13.461, "b": 8.005, "c": 7.463, "beta": 102.89}, "sites": [["Rb", "4i", 0.3317, 0, 0.2646], ["Na", "2a", 0, 0, 0], ["Cr", "2c", 0, 0, 0.5], ["I", "4i", 0.1732, 0, 0.7878], ["I", "8j", 0.0867, 0.2436, 0.3201]], "relaxed_in": "r²SCAN+U+rVV10 (U = 1 eV on Cr)", "starting_structure": "a calculated one, made by putting other elements into a structure from the Materials Project or the Crystallography Open Database and relaxing it with the learned potential PET-OMat"}, "values": {"band_gap_eV": 2.02, "gap_type": "indirect", "least_direct_gap_eV": 2.18, "band_gap_with_spin_orbit_eV": 1.77, "sizes_of_the_largest_moments_within_atomic_spheres_μB": {"Cr": 3.22}}, "ground_state": {"method": "r²SCAN+U+rVV10", "program": "dft", "energy_above_hull_meV_per_atom": 16, "band_gap_eV": 1.35, "band_gap_with_spin_orbit_eV": 1.11, "magnetic_order": "antiferromagnetic"}, "notes_on_the_results": {"notes": ["The gap with spin–orbit coupling is HSE06's, less the 0.25 eV that the coupling takes from the gap in r²SCAN+U+rVV10 on this structure.", "The remaining notes are on the crystal's structure and ground state.", "The crystal's relaxation began in space group P-3m1 with 10 atoms in the primitive cell, and didn't keep that symmetry.", "The ground state's band edges weren't searched for again with spin–orbit coupling, so its gap with that may be too wide."]}, "run_times": {"this_property": ["HSE06 single point with band energies (20 atoms, 12 k-points, bands at 7 k-points, spin-polarised): 99 s on 32 vCPUs (Intel Xeon).", "PBEsol+U single point (20 atoms, 4 k-points, spin-polarised): 11 s on 4 vCPUs (Intel Xeon).", "PBEsol+U single point (20 atoms, 4 k-points, spin-polarised): 10 s on 16 vCPUs (Intel Xeon).", "HSE06 single point with band energies, 2 runs (20 atoms, 12 k-points, bands at 7 k-points, spin-polarised): 21 to 23 min each on 32 vCPUs (Intel Xeon).", "PBEsol+U search for the lowest filling of the orbitals (20 atoms, 4 k-points, spin-polarised, light settings): 24 s on 4 vCPUs (Intel Xeon).", "Together these used 25 vCPU-hours."]}}